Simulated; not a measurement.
{"formula": "CuMg14FeO16", "space_group": "P4/mmm", "property": "relaxed structure and formation energy", "method": {"name": "r²SCAN+U (U = 2.5 eV on Fe)", "program": "dft", "known_error": "On oxides and halides with a U in our tests, it missed measured formation enthalpies by 0.03 eV per atom and volumes by 1% on average. Its competing phases and elements may have used any of our builds. Put on one zero, their energies agreed within 0.13 meV per atom in nine of ten, but about one magnetic run in fifty ended in another state."}, "notes": ["A learned potential took the relaxation's first steps, and DFT finished it. No distortion of lower symmetry was looked for, except any that an order of spins or orbitals brings, so the crystal may be unstable against one.", "The hull is built from a list of measured and predicted phases of these elements, in the same method. Most of those were relaxed by a learned potential and then loosely by DFT, which in a few left the potential's cell as it was.", "The energies of the metals with a U, and of O₂, F₂ and Cl₂, each have a shift that is fitted to measured formation enthalpies.", "The states at the Fermi level are averaged over about 0.1 eV.", "A label such as Mg1 counts that element's sites, in the structure's order.", "The formation energy is relative to fcc Cu, hcp Mg, Fe's fitted energy and O₂'s fitted energy.", "Our list of phases has no other structure of this formula, so none was compared.", "The relaxed crystal is itself among the listed phases, one from the Materials Project.", "r²SCAN binds monovalent Cu in oxides too weakly against divalent Cu and the metal, by about 0.1 eV for each Cu atom in our test against measurement. So it makes Cu₂O unstable against CuO and Cu, though the real one is stable.", "r²SCAN+U can choose the wrong magnetic order, or give one to a crystal that really has none."], "caution": "Some of these results are doubtful; see the notes after them.", "structure": {"cell": {"a": 8.455, "c": 4.193}, "sites": [["Cu", "1a", 0, 0, 0], ["Mg", "2f", 0, 0.5, 0], ["Mg", "4j", 0.247, 0.247, 0], ["Mg", "4m", 0.2491, 0, 0.5], ["Mg", "4o", 0.2478, 0.5, 0.5], ["Fe", "1c", 0.5, 0.5, 0], ["O", "1b", 0, 0, 0.5], ["O", "1d", 0.5, 0.5, 0.5], ["O", "2e", 0, 0.5, 0.5], ["O", "4k", 0.2502, 0.2502, 0.5], ["O", "4l", 0.2586, 0, 0], ["O", "4n", 0.2506, 0.5, 0]], "relaxed_in": "r²SCAN+U (U = 2.5 eV on Fe)", "before_relaxation": {"source": "a calculated one from the Materials Project", "space_group": "P4/mmm", "cell": {"a": 8.57, "c": 4.248}, "sites": [["Cu", "1a", 0, 0, 0], ["Mg", "2f", 0, 0.5, 0], ["Mg", "4j", 0.2454, 0.2454, 0], ["Mg", "4m", 0.2472, 0, 0.5], ["Mg", "4o", 0.2466, 0.5, 0.5], ["Fe", "1c", 0.5, 0.5, 0], ["O", "1b", 0, 0, 0.5], ["O", "1d", 0.5, 0.5, 0.5], ["O", "2e", 0, 0.5, 0.5], ["O", "4k", 0.2506, 0.2506, 0.5], ["O", "4l", 0.2628, 0, 0], ["O", "4n", 0.2553, 0.5, 0]]}}, "values": {"formation_energy_eV_per_atom": -2.789, "energy_above_hull_meV_per_atom": 39, "band_gap_eV": 0.0, "states_at_fermi_level_per_eV_per_atom": 0.09, "unenhanced_sommerfeld_coefficient_mJ_per_K2_per_mol_of_atoms": 0.2, "density_g_per_cm3": 3.96, "volume_Å3_per_atom": 9.37, "magnetic_order": "ferrimagnetic", "kind_of_order_is_decided_in_this_method": false, "net_moment_μB_per_formula_unit": 3.68, "dimensions_of_bonding": 3, "is_polar": false, "nearest_neighbours_Å": {"Mg–O": 2.04, "Cu–O": 2.1, "Fe–O": 2.1}, "neighbours": {"Cu": "6 O (2 at 2.10 and 4 at 2.19 Å) [CuO₆ octahedron]", "Mg1, Mg2, Mg3 and Mg4": "6 O at 2.04 to 2.14 Å [MgO₆ octahedron, angles 88 to 95°]", "Fe": "6 O (2 at 2.10 and 4 at 2.11 Å) [FeO₆ octahedron]", "O1": "2 Cu at 2.10 Å and 4 Mg at 2.11 Å", "O2": "2 Fe at 2.10 Å and 4 Mg at 2.13 Å", "O3 and O4": "6 Mg at 2.10 to 2.12 Å", "O5": "5 Mg (1 at 2.04, 2 at 2.09 and 2 at 2.10 Å) and 1 Cu at 2.19 Å", "O6": "5 Mg (2 at 2.10, 1 at 2.12 and 2 at 2.14 Å) and 1 Fe at 2.11 Å"}, "shortest_distances_of_other_pairs_Å": {"Cu–Mg": 2.95, "Mg–Mg": 2.96, "Mg–Fe": 2.99}, "lowest_mixture_of_other_formulas": [{"formula": "MgO", "space_group": "Fm-3m", "share_of_atoms": 0.844, "formation_energy_eV_per_atom": -3.047, "structure_is_from": "the Materials Project"}, {"formula": "MgFe2O4", "space_group": "P4_122", "share_of_atoms": 0.109, "formation_energy_eV_per_atom": -2.111, "structure_is_from": "the Materials Project"}, {"formula": "CuO", "space_group": "C2/c", "share_of_atoms": 0.031, "formation_energy_eV_per_atom": -0.845, "structure_is_from": "the Materials Project"}, {"formula": "Cu", "share_of_atoms": 0.016}], "energy_above_that_mixture_meV_per_atom": 39}, "notes_on_the_results": {"notes": ["Through its 6 O, Cu shares edges with 12 Mg, and corners with 2 Cu (Cu–O–Cu 180°) and 4 Mg. Through its 6 O, each Mg shares edges with 0 to 2 Cu, 10 to 12 Mg and 0 to 2 Fe, and corners with 0 to 2 Cu, 2 to 6 Mg (Mg–O–Mg 175 to 180°) and 0 to 2 Fe. Through its 6 O, Fe shares edges with 12 Mg, and corners with 4 Mg and 2 Fe (Fe–O–Fe 180°).", "The magnetic order is undecided, since the lowest states are too close to rank with confidence.", "Occupations of the d shells' natural orbitals, out of 1 for each spin, with U = 2.5 eV on Fe: Fe, majority 1.00 × 5 and minority 0.70, 0.17, 0.14, 0.05 × 2.", "The electrons with a U may settle in several states, and this is the lowest that a search found in this cell. The orbitals with a U have less symmetry than the starting structure, and the atoms were free to follow.", "Its Fermi level lies about 1.0 eV below a gap of about 1.0 eV, with 1 hole between them for every 32 atoms.", "The crystal comes out as a metal with its U, which suits insulators: a U favours moments, and an order of charges or orbitals that would open a gap can be missed."]}, "run_times": {"relaxation_and_ground_state": ["The learned potential PET-OMat, first guess at the structure, which DFT may not use (32 atoms): 10 s on 4 vCPUs (Intel Xeon).", "r²SCAN+U single point (32 atoms, 32 k-points, spin-polarised): 1.9 min on 4 vCPUs (Intel Xeon).", "r²SCAN+U search for the lowest filling of the orbitals, 2 runs (32 atoms, 8 k-points, spin-polarised, light settings): 1.8 to 9.1 min each on 4 vCPUs.", "r²SCAN+U single point, 9 runs (32 atoms): from 19 s (24 k-points, spin-polarised, light settings) to 79 s (32 k-points, spin-polarised) on 4 vCPUs, summing to 5.3 min.", "r²SCAN+U single point, 11 runs (spin-polarised): from 12 s (32 atoms, 90 k-points, light settings) to 2.5 min (64 atoms, 352 k-points) on 16 vCPUs (AMD EPYC), summing to 6.9 min.", "r²SCAN+U relaxation, 4 runs (32 atoms, spin-polarised): from 52 s (160 k-points, 7 steps) to 91 s (704 k-points, 3 steps) on 16 vCPUs (AMD EPYC), summing to 4.6 min.", "r²SCAN+U single point with band energies, 2 runs (32 atoms, 704 k-points, spin-polarised): 78 s (bands at 19 k-points) and 84 s (bands at 142 k-points) on 16 vCPUs (AMD EPYC).", "Together these used 5.0 vCPU-hours."]}}